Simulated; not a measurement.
{"formula": "BaMnO2Br", "space_group": "Cmcm", "property": "lattice thermal conductivity", "of": {"temperature_K": 300}, "method": {"name": "the phonons' Boltzmann equation with three-phonon, four-phonon and isotope scattering but none by spins, and wave-like tunnelling between branches, on forces from r²SCAN+U", "program": "The DFT code, phono3py 4.13 and FourPhonon 1.3, with our own scripts for the force constants", "known_error": "In our test of r²SCAN near 300 K on 44 crystals that are bonded in three dimensions, it lay typically 13% above single crystals' measured values and 50% above polycrystals', and one in ten was off by a factor of 2. None of those was a metal or a magnet, or held hydrogen."}, "notes": ["The crystal is taken as perfectly ordered, and any mixing of its elements on one kind of site, as in a solid solution, would usually lower the conductivity, and greatly if their masses differ widely.", "The conductivity is a mean over directions, for the perfect lattice as it is at 0 K, whether or not that survives to this temperature.", "The force constants were fitted to the forces in 128 randomly displaced supercells, with Born charges found by perturbation theory with PBEsol+U, on the crystal as relaxed in that, with a U of 3.9 eV on Mn.", "The forces are those of the antiferromagnetic state that was calculated, at 0 K. Heat that the spins carry is left out, and so is their scattering of phonons. That scattering would lower the lattice's part, above all where the spins are disordered. In our test at 300 K, MnF₂, MnO and MnTe, and NiO and Fe₂O₃ with a U, came out at 0.7 to 1.4 times their measured conductivities, but Cr₂O₃ at 3.4 times.", "The strongest bonds set the cubic forces' share, which says little of a loosely held atom.", "The carriers' medians are weighted by the heat that each mode carries, and that of the free path needn't be the product of the other two. These medians follow whichever modes still carry the heat, so more scattering can raise them.", "The carriers' speed along a direction is only its part that way, and the figures that name no direction are of the mean.", "Branches are counted from the lowest at each wavevector.", "The phonons' mesh has 990 wavevectors, and a listed mode's share of the heat is that of all its equivalent wavevectors together. The modes nearest Γ also stand for the longer waves that the mesh misses, so their shares, and those of the lowest frequencies, depend on the mesh. The four-phonon rates are sampled at random, so the lifetime and share of a mode that is scattered mostly that way can be far off.", "Tunnelling between branches is in the conductivity, and is left out of the shares of the heat and of the medians.", "The heat capacity and the diffusivity too are the vibrations' alone.", "Wavevectors q are in the reciprocal axes of the conventional cell. After ≡ comes the shortest equivalent one.", "The remaining notes are on the crystal's structure and ground state.", "In our tests on oxides, the gap in r²SCAN with a U missed measured ones by 0.5 eV on average, and was about as often too wide as too narrow.", "r²SCAN+U can choose the wrong magnetic order, or give one to a crystal that really has none."], "structure": {"cell": {"a": 6.019, "b": 13.29, "c": 5.529}, "sites": [["Ba", "4c", 0, 0.1175, 0.25], ["Mn", "4c", 0, 0.4948, 0.25], ["O", "8e", 0.286, 0, 0], ["Br", "4c", 0, 0.7359, 0.25]], "relaxed_in": "r²SCAN+U (U = 1.7 eV on Mn)", "starting_structure": "a calculated one from the Alexandria database"}, "values": {"conductivity_W_per_m_K": 4.9, "conductivity_by_axis_W_per_m_K": {"a": 3.9, "b": 1.4, "c": 9.5}, "isotopically_pure_conductivity_W_per_m_K": 5.0, "conductivity_in_100_nm_grains_W_per_m_K": 4.1, "conductivity_by_axis_within_one_100_nm_grain_W_per_m_K": {"a": 3.1, "b": 1.0, "c": 8.2}, "frequency_below_which_heat_is_carried_in_100_nm_grains_cm-1": {"50%": 93, "90%": 334}, "percent_of_heat_by_the_lowest_three_branches_in_100_nm_grains": 36, "lattice_thermal_diffusivity_mm2_per_s": 3.1, "isochoric_heat_capacity_MJ_per_m3_K": 1.58, "heat_carriers": {"median_free_path_nm": 13, "median_speed_km_per_s": 2.5, "median_lifetime_ps": 5.1, "percent_of_heat_capacity_that_carries_half_the_heat": 6.6}, "heat_carriers_along_the_best_direction": {"median_speed_km_per_s": 2.9, "median_lifetime_ps": 2.1, "percent_of_heat_capacity_that_carries_half_the_heat": 3.7}, "heat_carriers_along_the_worst_direction": {"median_speed_km_per_s": 1.2, "median_lifetime_ps": 11, "percent_of_heat_capacity_that_carries_half_the_heat": 0.85}, "frequency_below_which_heat_is_carried_cm-1": {"50%": 79, "90%": 322}, "percent_of_heat_by_frequency_cm-1": {"0 to 100": 58, "100 to 200": 9, "200 to 300": 21, "300 to 400": 5, "400 to 500": 1, "500 to 600": 4, "over 600": 2}, "percent_of_heat_by_branch": {"1": 13, "2": 17, "3": 13, "4": 3, "5": 2, "6": 4, "7 to 30": 48}, "modes_that_carry_the_most_heat": [{"branch": 2, "at": "q = (0, 0, 1/11)", "equivalent_wavevectors": 2, "frequency_cm-1": 13, "speed_km_per_s": 2.4, "lifetime_ps": 180, "percent_of_heat": 1.5}, {"branch": 3, "at": "q = (1/9, 1/5, 0)", "equivalent_wavevectors": 4, "frequency_cm-1": 32, "speed_km_per_s": 4.3, "lifetime_ps": 21, "percent_of_heat": 1.1}, {"branch": 3, "at": "q = (1/9, 1/5, 1/11)", "equivalent_wavevectors": 8, "frequency_cm-1": 40, "speed_km_per_s": 3.8, "lifetime_ps": 15, "percent_of_heat": 1.0}, {"branch": 2, "at": "q = (1/9, 0, 0)", "equivalent_wavevectors": 2, "frequency_cm-1": 14, "speed_km_per_s": 2.2, "lifetime_ps": 120, "percent_of_heat": 1.0}, {"branch": 3, "at": "q = (1/9, 0, 0)", "equivalent_wavevectors": 2, "frequency_cm-1": 29, "speed_km_per_s": 4.6, "lifetime_ps": 25, "percent_of_heat": 0.9}, {"branch": 2, "at": "q = (0, 1/5, 1/11)", "equivalent_wavevectors": 4, "frequency_cm-1": 15, "speed_km_per_s": 2.1, "lifetime_ps": 71, "percent_of_heat": 0.8}, {"branch": 3, "at": "q = (1/9, 0, 1/11)", "equivalent_wavevectors": 4, "frequency_cm-1": 37, "speed_km_per_s": 4.0, "lifetime_ps": 16, "percent_of_heat": 0.7}, {"branch": 3, "at": "q = (0, 1/5, 1/11)", "equivalent_wavevectors": 4, "frequency_cm-1": 32, "speed_km_per_s": 3.9, "lifetime_ps": 16, "percent_of_heat": 0.6}], "heat_capacity_weighted_anharmonic_linewidth_percent_of_frequency": 1.7, "cubic_forces_at_classical_thermal_displacements_percent_of_harmonic": 18, "four_phonon_percent_of_heat_carrying_phonons_scattering": 17, "tunnelling_percent_of_conductivity": 4}, "ground_state": {"method": "r²SCAN+U", "program": "dft", "energy_above_hull_meV_per_atom": 0, "magnetic_order": "antiferromagnetic"}, "notes_on_the_results": {"notes": ["The conductivity would be 25% higher without four-phonon scattering, and 3% lower in the relaxation-time approximation.", "Our own correction for the longest sound waves, which phono3py's mesh samples poorly, gives 5% of the conductivity.", "The grains' walls are taken to scatter every phonon. The conductivity in grains includes 0.19 W/(m K) of tunnelling, which was calculated again with the walls' scattering added to the modes' widths. The values by axis within one grain include tunnelling.", "Tunnelling isn't calculated again for the mean values without four-phonon scattering and with one isotope of each element, but is held at 0.19 W/(m K).", "By the fitted force constants, the lowest optical mode at Γ is 65 cm⁻¹, moving the atoms mostly along c, with 41% of its kinetic energy on Br, 35% on Mn and 23% on O; and the lowest mode of the waves that double the cell, at the zone-boundary point q = (1, 0, 0) ≡ (0, 1, 0), is 28 cm⁻¹, moving the atoms mostly along c, with 41% of its kinetic energy on Ba, 32% on Mn and 19% on O. Under 40 cm⁻¹ the fit can be off by tens of cm⁻¹, and can hide a weak instability. A mode can be low because its atoms are heavy, so these shares needn't show which atom is held most loosely.", "A separate calculation of its harmonic spectrum, by frozen waves, found no imaginary mode at its own wavevectors."]}, "run_times": {"this_property": ["Drawing of randomly displaced supercells: 1 s on 4 vCPUs (AMD EPYC).", "r²SCAN+U single point, 96 runs (spin-polarised): from 9 s (40 atoms, 4 k-points) to 54 s (50 atoms, 6 k-points) on 16 vCPUs, summing to 32 min.", "r²SCAN+U single point, 36 runs (spin-polarised): from 18 s (30 atoms, 4 k-points) to 63 s (50 atoms, 2 k-points) on 4 vCPUs, summing to 18 min.", "PBEsol+U single point, 5 runs (10 atoms, spin-polarised): from 10 s (36 k-points, light settings) to 33 s (200 k-points) on 4 vCPUs (Intel Xeon), summing to 98 s.", "PBEsol+U search for the lowest filling of the orbitals, 2 runs (10 atoms, 3×3×3 k-mesh, spin-polarised, light settings): 13 to 16 s each on 4 vCPUs (Intel Xeon).", "PBEsol+U relaxation (10 atoms, 48 k-points, spin-polarised, 6 steps): 49 s on 4 vCPUs (Intel Xeon).", "PBEsol+U single point with band energies (10 atoms, 200 k-points, bands at 59 k-points, spin-polarised): 29 s on 16 vCPUs (Intel Xeon).", "PBEsol+U single point with band energies, 2 runs (10 atoms, 200 k-points, spin-polarised): 53 s (bands at 17 k-points) and 53 s (bands at 22 k-points) on 4 vCPUs (Intel Xeon).", "PBEsol+U DFPT permittivity and Born charges with their ground state (10 atoms, 48 k-points, further k-points of its own for the field's response, spin-polarised): 22 s on 16 vCPUs (Intel Xeon).", "phono3py and FourPhonon, phonon Boltzmann transport with three-phonon scattering and randomly sampled four-phonon processes, after a fit of force constants to given forces (10 atoms, 990 three-phonon q-points): 3.8 min on 16 vCPUs (AMD EPYC).", "Together these used 11 vCPU-hours."]}}